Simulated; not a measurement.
{"formula": "SrBi2F8", "space_group": "C2/m", "property": "spin–orbit splittings at the band edges", "method": {"name": "r²SCAN with spin–orbit coupling", "program": "dft", "known_error": "In our tests on 11 semiconductors with no atom heavier than tellurium, r²SCAN's split-off energies were typically 5% under the measured ones (in Carrier and Wei, arXiv:cond-mat/0403409), while its gaps are usually too narrow, and its spin splittings have had only one test against measurement (Sakano et al., arXiv:1205.3005)."}, "notes": ["The bands, and so the gap, were made self-consistent with spin–orbit coupling, with no atom moved.", "The crystal has an inversion, which with time reversal keeps every level twofold, so no band's spins are split.", "Coordinates of k are in the reciprocal axes of the conventional cell.", "The remaining notes are on the crystal's structure and ground state.", "Without spin–orbit coupling, the gap in r²SCAN of a compound of Pb, Bi or Po can be far wider than the real one, as it is in PbTe and Bi₂Te₃.", "With spin–orbit coupling a gap in r²SCAN is usually too narrow, so it needn't be nearer the real one than the gap without."], "structure": {"cell": {"a": 7.116, "b": 10.531, "c": 4.311, "beta": 102.77}, "sites": [["Sr", "2a", 0, 0, 0], ["Bi", "4h", 0, 0.3212, 0.5], ["F", "4g", 0, 0.2397, 0], ["F", "4i", 0.3652, 0, 0.1878], ["F", "8j", 0.1853, 0.134, 0.5737]], "relaxed_in": "r²SCAN", "starting_structure": "a calculated one, made by putting other elements into a structure from the Materials Project or the Crystallography Open Database and relaxing it with the learned potential PET-OMat"}, "values": {"r²SCAN_gap_without_the_coupling_eV": 4.96, "r²SCAN_gap_with_the_coupling_eV": 4.25, "valence_top_at": "near k = (0.42, 0, −0.54)", "conduction_bottom_at": "zone-boundary point k = (0, 0, 0.5)", "valence_spin_splitting_meV": 0, "valence_spin_splitting_coefficient_α_eV_Å": 0, "conduction_spin_splitting_meV": 0, "conduction_spin_splitting_coefficient_α_eV_Å": 0}, "ground_state": {"method": "r²SCAN", "program": "dft", "energy_above_hull_meV_per_atom": 29, "magnetic_order": "none"}, "notes_on_the_results": {"notes": ["Without the coupling, neither edge is a threefold level that lies clear of the other bands, so no split-off energy is given."]}, "run_times": {"this_property": ["r²SCAN+SOC single point with band energies (11 atoms, 72 k-points, with a search for the band edges over many further k-points): 25 s on 16 vCPUs (Intel Xeon)."]}}